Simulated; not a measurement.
{"formula": "Mg3V4(PO4)6", "space_group": "P-1", "property": "Bader charges", "method": {"name": "r²SCAN+U (U = 1 eV on V), with Bader's analysis of the density", "program": "our DFT code", "known_error": "In our tests on over 100 crystals, our DFT code's and VASP's mean charges of an element differed by 0.01 e in the median, and by about 0.3 e at most, in perchlorates, where our DFT code's match a calculation with all the electrons."}, "notes": ["Sites are numbered by element in the order of the structure's list, and are given only where an element's atoms differ by 0.05 e or more.", "A Bader charge is not an oxidation state: in a salt it's usually smaller, and in an alloy it also counts how the atoms share the space.", "Our own script averages the atoms' charges, and gives any maximum of the density on a bond between two like atoms of a non-metal or metalloid to those atoms.", "The remaining notes are on the crystal's structure and ground state.", "In our tests on oxides, the gap in r²SCAN with a U missed measured ones by 0.5 eV on average, and was about as often too wide as too narrow.", "r²SCAN+U can choose the wrong magnetic order, or give one to a crystal that really has none."], "values": {"mean_charges_e": {"Mg": 1.78, "V": 2.04, "P": 3.89, "O": -1.54}, "charges_of_unlike_sites_e": {"O1": -1.57, "O2": -1.49, "O3": -1.59, "O4": -1.57, "O5": -1.5, "O6": -1.54, "O7": -1.48, "O8": -1.62, "O9": -1.5, "O10": -1.56, "O11": -1.48, "O12": -1.53}, "mean_basin_volumes_Å3": {"Mg": 5.1, "V": 8.1, "P": 2.7, "O": 14.2}}, "structure": {"cell": {"a": 6.347, "b": 7.905, "c": 9.33, "alpha": 105.43, "beta": 108.62, "gamma": 101.25}, "sites": [["Mg", "1a", 0, 0, 0], ["Mg", "2i", 0.2797, 0.8109, 0.2894], ["V", "2i", 0.0467, 0.7152, 0.5223], ["V", "2i", 0.3894, 0.4632, 0.1156], ["P", "2i", 0.0869, 0.5903, 0.8335], ["P", "2i", 0.2274, 0.1442, 0.7694], ["P", "2i", 0.3932, 0.2303, 0.3666], ["O", "2i", 0.0144, 0.1811, 0.66], ["O", "2i", 0.0623, 0.541, 0.654], ["O", "2i", 0.1036, 0.7849, 0.9139], ["O", "2i", 0.1238, 0.5427, 0.1636], ["O", "2i", 0.2131, 0.9441, 0.7078], ["O", "2i", 0.2286, 0.1998, 0.9427], ["O", "2i", 0.2438, 0.2797, 0.4609], ["O", "2i", 0.2683, 0.0377, 0.235], ["O", "2i", 0.3079, 0.5401, 0.9191], ["O", "2i", 0.3743, 0.7685, 0.5072], ["O", "2i", 0.4509, 0.3671, 0.2858], ["O", "2i", 0.4571, 0.2622, 0.771]], "relaxed_in": "r²SCAN+U (U = 1 eV on V)", "starting_structure": "a calculated one from the Materials Project"}, "ground_state": {"method": "r²SCAN+U", "program": "our DFT code", "energy_above_hull_meV_per_atom": 0, "magnetic_order": "antiferromagnetic"}, "run_times": {"this_property": ["Our DFT code, r²SCAN+U single point with Bader charges (74 atoms, 48 k-points, spin-polarised): 3.7 min on 16 vCPUs (AMD EPYC)."]}}